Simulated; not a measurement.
{"formula": "CeHICl", "space_group": "P6_3mc", "property": "effective masses", "method": {"name": "r²SCAN+rVV10 without spin–orbit coupling or phonons, as the bare bands' conductivity masses, averaged over each edge's carriers at 300 K", "program": "The DFT code and BoltzTraP2 26.3.1"}, "notes": ["A carrier's mass is the harmonic mean over directions.", "The distance to the next band is the least at one k-point, among the states within 0.1 eV of the edge.", "The masses are averaged over magnetic domains.", "A density-of-states mass is that of one band with both spins which would hold as many carriers.", "Spin–orbit coupling on its heavy atoms can change the masses markedly.", "Spin–orbit coupling splits a degenerate valence top, and can make the holes' density-of-states mass lighter.", "The moments are held in their order, which a real crystal may have lost at 300 K. Another order, even of nearly the same energy, can halve or double a heavy mass.", "Values are capped at 50 mₑ. A heavier mass is only rough, and the interpolation's noise can make it far too light.", "The calculated cell is nearly 4 copies of a smaller one. That folds the bands, so the next band can be the same one, brought from another wavevector.", "The remaining notes are on the crystal's structure and ground state.", "r²SCAN leaves the 4f electron of trivalent Ce at the Fermi level, which can make an insulator a metal. A partly filled 4f shell has several states in r²SCAN, and a calculation can end in one that is up to 0.1 eV per atom above the lowest.", "r²SCAN+rVV10 can choose the wrong magnetic order, or give one to a crystal that really has none."], "caution": "Some of these results are doubtful; see the notes after them.", "structure": {"cell": {"a": 4.072, "c": 14.161}, "sites": [["Ce", "2a", 0, 0, 0], ["H", "2b", "1/3", "2/3", 0.0039], ["I", "2b", "1/3", "2/3", 0.6564], ["Cl", "2b", "1/3", "2/3", 0.3797]], "relaxed_in": "r²SCAN+rVV10", "starting_structure": "a calculated one from the Open Quantum Materials Database"}, "values": {"electron_mass_mₑ": 49, "electron_masses_by_direction_mₑ": {"in the ab plane": 33, "along c": "over 50"}, "electron_density_of_states_mass_mₑ": 24, "effective_density_of_conduction_states_at_300_K_per_cm3": 3e+21, "distance_to_the_next_conduction_band_of_its_spin_eV": 0.0, "distance_to_the_conduction_bottom_of_the_other_spin_eV": 0.78, "hole_mass_mₑ": "over 50", "hole_masses_by_direction_mₑ": {"in the ab plane": "over 50", "along c": "over 50"}, "hole_density_of_states_mass_mₑ": 24, "effective_density_of_valence_states_at_300_K_per_cm3": 2.9e+21, "distance_to_the_next_valence_band_of_its_spin_eV": 0.0, "distance_to_the_valence_top_of_the_other_spin_eV": 1.69}, "ground_state": {"method": "r²SCAN+rVV10", "program": "dft", "energy_above_hull_meV_per_atom": 3, "magnetic_order": "ferromagnetic", "kind_of_order_is_decided_in_this_method": false}, "notes_on_the_results": {"notes": ["Electrons: 33.4 mₑ in the ab plane and 810 along c, with a harmonic mean of 49.1. Their density-of-states mass, that of one band with both spins which would hold as many carriers as all their valleys do, is 24.0 mₑ. At the edge's own wavevector, the next band of its spin lies 0.01 eV higher. Among the states within 0.1 eV of the edge, that vertical distance falls to zero. The other spin's edge lies about 0.78 eV higher.", "Holes: 64 mₑ in the ab plane and 1100 along c, with a harmonic mean of 94. Their density-of-states mass, that of one band with both spins which would hold as many carriers as all their valleys do, is 23.7 mₑ. Two bands of one spin meet at the edge, to within 5 meV. The other spin's edge lies about 1.69 eV lower.", "The gap of these bands, 0.91 eV, is well under HSE06's, 4.11, so their edges may be other states than the real ones, or have other shapes.", "The conduction band may be cerium's 4f, which r²SCAN misplaces.", "The interpolation failed our checks on a uniform k-mesh of 90 points, so these masses are from one of 180, with any finer points near the band edges.", "The remaining notes are on the crystal's structure and ground state.", "The magnetic order is undecided, since the lowest states are too close to rank with confidence.", "The gap depends on the order: in r²SCAN+rVV10 and on the same k-points, another state, with opposed spins and no net moment, has a gap that is 0.08 eV wider.", "Beside the open 4f shell of trivalent Ce, the gap in r²SCAN+rVV10 usually opens at the 4f levels, and one of this size was typically a third of HSE06's in our tests."], "on_the_method": {"known_error": "We have no test on magnets or on bands as narrow as its electrons' and holes', whose masses depend strongly on the functional, and whose real carriers often hop as small polarons."}}, "run_times": {"this_property": ["r²SCAN+rVV10 single point with band energies, with its SCF unconverged, 22 runs (32 atoms, 108 k-points, spin-polarised): from 12 min (bands at 320 k-points) to 2.1 h (bands at 50 k-points) on 16 vCPUs, summing to 15 h.", "r²SCAN+rVV10 single point with band energies, 11 runs (32 atoms, 108 k-points, spin-polarised): from 25 min (bands at 2 k-points) to 75 min (bands at 320 k-points) on 32 vCPUs, summing to 8.3 h.", "BoltzTraP2, band interpolation and Boltzmann transport, 2 runs (32 atoms, 32 bands): 5 s (66 irreducible k-points) and 6 s (252 irreducible k-points) on 4 vCPUs (AMD EPYC).", "Together these used 498 vCPU-hours."]}}